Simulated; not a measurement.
{"formula": "C10H2F4", "space_group": "P2_1/c", "property": "relaxed structure and formation energy", "method": {"name": "r²SCAN+rVV10", "program": "dft", "known_error": "On molecular and organic crystals with hydrogen in our tests, none with a Hubbard U, it put 14 formation energies 0.1 eV per atom below their measured enthalpies, and made volumes 5% too small, on average. Its competing phases and elements may have used any of our builds. Put on one zero, their energies agreed within 0.13 meV per atom in nine of ten, but about one magnetic run in fifty ended in another state."}, "notes": ["The hull is built from a list of measured and predicted phases of these elements, in the same method. Most of those were relaxed by a learned potential and then loosely by DFT, which in a few left the potential's cell as it was.", "The cohesive energy is relative to free atoms, and not to free molecules.", "An organic compound can lie far above the hull and still keep, since its bonds change only over high barriers.", "The groups are judged by their atoms' distances, and leave out bonds to metals.", "A label such as C1 counts that element's sites, in the structure's order.", "The formation energy is relative to graphite, H₂ molecules and F₂ molecules.", "Our list of phases has no other structure of this formula, so none was compared.", "In a crystal of molecules, the gap in r²SCAN+rVV10 was typically 35 to 45% narrower than by G₀W₀ in our tests."], "values": {"formation_energy_eV_per_atom": -0.158, "energy_above_hull_meV_per_atom": 579, "cohesive_energy_eV_per_atom": 5.49, "band_gap_eV": 3.02, "gap_is_direct": false, "least_direct_gap_eV": 3.25, "density_g_per_cm3": 1.76, "volume_Å3_per_atom": 11.67, "magnetic_order": "none", "covalent_groups_of_non_metals_per_formula_unit": {"C10H2F4": 1}, "dimensions_of_bonding": 0, "is_polar": false, "nearest_neighbours_Å": {"C–H": 1.07, "C–C": 1.21, "C–F": 1.33}, "neighbours": {"C1 and C3": "1 F at 1.33 Å and 2 C at 1.38 to 1.40 Å", "C2": "3 C (2 at 1.40 and 1 at 1.41 Å)", "C4": "2 C at 1.21 and 1.41 Å (179° apart)", "C5": "1 H at 1.07 Å and 1 C at 1.21 Å", "H": "1 C at 1.07 Å", "F1 and F2": "1 C at 1.33 Å"}, "lowest_mixture_of_other_formulas": [{"formula": "C", "share_of_atoms": 0.594}, {"formula": "HF", "space_group": "Cmc2_1", "share_of_atoms": 0.25, "formation_energy_eV_per_atom": -1.678, "structure_is_from": "our own calculations"}, {"formula": "CF4", "space_group": "C2/c", "share_of_atoms": 0.156, "formation_energy_eV_per_atom": -2.036, "structure_is_from": "the Materials Project"}], "energy_above_that_mixture_meV_per_atom": 579}, "measured": ["Measured at 180 K: a = 6.112 Å, b = 11.463 Å, c = 5.764 Å and β = 99.27° (Khan et al., New Journal of Chemistry, 2003; COD 7050424). The relaxed volume is 6.3% smaller. In the measured cell, the relaxed fractional coordinates put every atom but H within 0.09 Å of its measured place, and every H within 0.22 Å. A measured place of H is often rough, above all where it was found with X-rays, which hardly see H and put it too near the atom that it is bonded to. One C atom's nearest C in the measured crystal lies at 1.17 Å, and in the relaxed one those two lie 1.21 Å apart. Either the calculation or the measurement may be at fault, since published coordinates are often much less sure than the cell.", "Measured: volume 12.46 Å³/atom (180 K, diffraction)."], "structure": {"cell": {"a": 6.003, "b": 11.406, "c": 5.562, "beta": 101.17}, "sites": [["C", "4e", 0.0845, 0.1016, 0.1185], ["C", "4e", 0.1126, 0.5524, 0.3249], ["C", "4e", 0.1937, 0.0505, 0.9486], ["C", "4e", 0.2238, 0.6032, 0.1495], ["C", "4e", 0.3221, 0.6464, 0.0018], ["H", "4e", 0.4084, 0.686, 0.8724], ["F", "4e", 0.17, 0.1989, 0.232], ["F", "4e", 0.3806, 0.1008, 0.9006]], "relaxed_in": "r²SCAN+rVV10", "before_relaxation": {"source": "a measured one from the Crystallography Open Database", "space_group": "P2_1/c", "cell": {"a": 6.112, "b": 11.463, "c": 5.764, "beta": 99.27}, "sites": [["C", "4e", 0.0815, 0.0978, 0.1161], ["C", "4e", 0.1112, 0.5501, 0.3278], ["C", "4e", 0.1896, 0.0503, 0.9492], ["C", "4e", 0.2238, 0.6006, 0.1507], ["C", "4e", 0.3191, 0.6404, 0.0089], ["H", "4e", 0.3965, 0.6728, 0.8938], ["F", "4e", 0.1648, 0.1945, 0.229], ["F", "4e", 0.3759, 0.1009, 0.9019]]}}, "notes_on_the_results": {"notes": ["DFT reaches this structure both by itself and after a learned potential has taken the relaxation's first steps. No distortion of lower symmetry was looked for, except any that an order of spins or orbitals brings, so the crystal may be unstable against one.", "Its volume ends 6% smaller than in the measured structure from which it began. The calculation leaves out thermal and zero-point expansion.", "The strongest bonds, judged by their lengths, form separate C₁₀H₂F₄ groups, and the shortest contact between those is H–F at 2.37 Å. Between atoms other than H it is F–F at 2.69 Å.", "No moments survive from a start with parallel spins.", "The band gap is indirect, from Γ to the zone-boundary point k = (0.5, 0.5, −0.5). The least direct gap lies at a point near k = (0.04, 0, 0.29). Here k is in the reciprocal axes of the conventional cell."]}, "run_times": {"relaxation_and_ground_state": ["The learned potential PET-MAD, first guess at the structure, which DFT may not use (32 atoms): 29 s on 4 vCPUs (AMD EPYC).", "r²SCAN+rVV10 single point, 2 runs (32 atoms, spin-polarised): 7 s (24 k-points) and 9 s (36 k-points) on 16 vCPUs (AMD EPYC).", "r²SCAN+rVV10 relaxation, 5 runs (32 atoms): from 8 s (24 k-points, 2 steps) to 20 s (36 k-points, 12 steps) on 16 vCPUs (AMD EPYC), summing to 68 s.", "r²SCAN+rVV10 single point with band energies, 2 runs (32 atoms, 24 k-points): 9 s (bands at 38 k-points) and 16 s (bands at 87 k-points) on 16 vCPUs (AMD EPYC).", "Together these used 31 vCPU-minutes."]}}